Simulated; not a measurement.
{"property": "capture of carriers at a defect's level", "host": "α-quartz SiO₂", "formula": "SiO2", "space_group": "P3_221", "defect": "B on a site of Si next to P on a site of Si", "symbol": "B_Si–P_Si", "level": "(-1/-2)", "method": "Every value is calculated by DFT, and not measured, in our plane-wave PAW DFT code. Each is under its method's name: the screened hybrid HSE06; DD-r²SCAN, which is r²SCAN with a share of 1/ε∞ = 0.417 of unscreened exact exchange; the middle-range hybrid HISS; or plain r²SCAN, whose gap is too narrow. The cell has 144 sites, on r²SCAN's lattice, with one mean-value k-point and smooth cutoffs centred on 510 eV (HSE06 and HISS) and 540 eV (DD-r²SCAN and r²SCAN). Each charge's start came from a search of many sites, shapes and spins in r²SCAN and HSE06, on an earlier build. HSE06 relaxed those starts. To find two states that a downhill path joins, one charge's structure is then given the other charge and relaxed. Each method relaxed both states at those spins, and followed each along the line through the minima, with closed shells kept unpolarised. Lower electronic states were searched for at both minima's structures, and not at the other points. The points take a looser SCF tolerance than the default, which moved a test's energy by under 0.2 meV. Where the carrier leaves its orbital on the defect, the difference of the two curves is extended as a straight line. Levels have Kumagai and Oba's correction (Phys. Rev. B 89, 195205), and count from that method's own band edges. The ions beyond the cell are added, as a second vibration that a point charge displaces, to the relaxation energies, Huang–Rhys factors, light, barriers and cross-sections. Cross-sections follow Alkauskas, Yan and Van de Walle (Phys. Rev. B 90, 075202), on each method's anharmonic curves. All take HSE06's electron–phonon coupling with the bands within 26 meV of the edge, uncorrected for the cell's charge, and a point charge's Sommerfeld factor at HSE06's harmonic mean mass. That analysis is by our own code. There is no spin–orbit coupling, dispersion term, vibrational entropy or narrowing of the gap by vibrations.", "lab_check": {"result": "This kind missed most of the marks that were set before it was compared with measurements. Only its levels passed. The figures are HSE06's, mostly for Si, Ge and GaN, and no gate oxide or silicon nitride was checked.", "levels": "Passed in HSE06 and DD-r²SCAN, and missed in the other two. 55 of 57 were found, and missed by 0.13 eV on average (10% of the gap), and by up to 0.67. DD-r²SCAN's missed by 0.13, HISS's by 0.18 and r²SCAN's by 0.28. Differences within a host missed by 0.14 eV, which is 90% of their mean size, though those over 0.2 eV had the right sign in 93% of pairs. The only three in oxides (Ga₂O₃ and ZnO) were all about 0.4 eV too shallow (34 to 71% of their depth). HSE06's gaps of GaN and AlN are 8% too narrow, and the other hybrids' 5 to 16% too wide. Oxides' gaps may be further off.", "relaxation_energies": "Missed. 20 were too large by 0.17 eV on average (53% of the measured mean), as an offset and not a factor, and the other hybrids' were larger still. In GaN about 0.07 eV of that comes from how the measured ones are defined. Changes within a host were good to 28%, and those over 0.1 eV had the right sign in 96% of pairs. Ten phonon energies were 37% too low, largely as they leave out the ions beyond the cell.", "light": "Missed. All 16 energies were too low, by 0.45 eV on average (17%; DD-r²SCAN's missed by 12% and HISS's by 11%) and by up to 1.3 in ZnO, though changes over 0.2 eV within a host all had the right sign. Ten widths in GaN were within 11% on average, but their order was unreliable.", "cross_sections": "Missed badly. 30 of 44 got a value. The 16 that release under three times their relaxation energy were off by a median factor of 10, and by up to 10⁵. The other 14 were off by a median factor of about 6,000, and by up to 10¹⁰ or more, nearly all too low, as were all 7 at attractive centres.", "barriers": "Missed. The cross-sections' own had a value for only 11, which missed by 0.02 eV on average, or as much as their size. Of the 16 classical barriers on the curves, 8 were under 0.1 eV, and the rest were 0.12 to 2.3 eV. So a high barrier or a small cross-section here doesn't show that the real capture is slow."}, "known_error": "A random sample, of 69 levels of 25 defects, was repeated in HSE06 in a cell about twice as large, at one k-point. In gaps over 2 eV the levels moved by 0.3% of the gap on average, the relaxation energies by 1.5% of their mean and the barriers by 5% of theirs. In narrower gaps those were 1.3%, 7% and 27%, the last mostly in a few cases. Cross-sections typically moved under twofold, but at worst by over 10⁵ (in Ge). By the later, fuller set of those repeats, about one in nine distances between the minima, and one in seven Huang–Rhys factors, moved by 10% or more. Searching 26 crossings in all coordinates changed their barriers by about 20% of their mean, and lowered 5 by over 0.1 eV. In a small cell, VASP's HSE06 repeated 172 sums of the two relaxation energies to 0.3% of their mean in the wider gaps, and to 0.5% in the narrower. In one more it ended in another electronic state, and was 55% higher. A barrier that rests on an extended curve is rough. Searching 61 defects again, with three times the random moves, found a lower state at 7 of their 183 stable charges (4%).", "definitions": "Q is the mass-weighted distance along the straight line from the higher charge's minimum (x = 0) to the lower's (x = 1). A charge's relaxation energy is its energy at the other's structure above its own minimum. Its phonon energy is from the cell's curvature along Q about that minimum, and its Huang–Rhys factor counts the phonons in its relaxation. A barrier on the curves is the least classical energy at which the two states meet, with the carrier at its band's edge. Tunnelling or a crossing off the line can make a real activation energy far lower, and a repulsive centre's field adds to it. Marcus's is (released − λ)²/4λ, for the mean relaxation energy λ, where the two are within twofold. A capture is inverted if it releases more than the final charge's relaxation energy. Light's energies are vertical ones, between the level and that band's edge. They're given where they lie in the gap and both charges keep the carrier on the defect, and don't show that it glows. A width is at half height, for a Gaussian. It takes one vibration along the line for all those in the cell, and so is narrower than they would give wherever soft and stiff ones both take part. A cross-section is for direct capture by many phonons alone, into one final structure, and is the coefficient over √(3kT/m), with the density-of-states mass. It leaves out capture through excited or hydrogen-like states, other vibrations, Auger capture and light, so a real one can be far larger. The carrier is taken to be in its band, though many oxides trap holes by themselves. A host's atom between the sites, with an empty site beside it, has sometimes just swung aside by about 1 Å, with its bonds whole. A small v is a vacancy.", "notes_with_values_in_HSE06_unless_they_name_another_method": ["Some of these results are doubtful; see the notes after them."], "band_gap_eV": {"HSE06": 7.82, "DD-r²SCAN": 10.58, "HISS": 8.97, "r²SCAN": 6.61}, "level_above_valence_band_eV": {"HSE06": 6.37, "DD-r²SCAN": 8.3, "HISS": 7.2, "r²SCAN": 5.52}, "distance_between_the_minima_u½Å": {"HSE06": 4.09, "DD-r²SCAN": 4.48, "HISS": 4.35, "r²SCAN": 4.02}, "longest_move_of_an_atom_Å": {"HSE06": 0.59, "DD-r²SCAN": 0.61, "HISS": 0.6, "r²SCAN": 0.56}, "part_of_each_relaxation_energy_from_ions_beyond_the_cell_eV": 0.33, "states": [{"charge": -1, "net_spin_μB": 1, "structure_in_HSE06": "One P lies 0.40 Å from a 4-fold site of Si, with 4 O at 1.60 to 1.76 Å. One B lies on a 4-fold site of Si, with 4 O at 1.46 to 1.49 Å. Those two atoms are 2.83 Å apart.", "relaxation_energy_eV": {"HSE06": 2.27, "DD-r²SCAN": 2.55, "HISS": 2.5, "r²SCAN": 2.12}, "phonon_energy_meV": {"HSE06": 43, "DD-r²SCAN": 43, "HISS": 44, "r²SCAN": 41}, "Huang_Rhys_factor": {"HSE06": 48.0, "DD-r²SCAN": 54.0, "HISS": 52.0, "r²SCAN": 46.0}}, {"charge": -2, "net_spin_μB": 0, "structure_in_HSE06": "One P lies 0.59 Å from a 4-fold site of Si, with 3 O at 1.60 to 1.66 Å. One B lies 0.33 Å from a 4-fold site of Si, with 4 O at 1.46 to 1.48 Å. Those two atoms are 2.73 Å apart.", "relaxation_energy_eV": {"HSE06": 2.27, "DD-r²SCAN": 2.54, "HISS": 2.51, "r²SCAN": 2.08}, "phonon_energy_meV": {"HSE06": 28, "DD-r²SCAN": 27, "HISS": 28, "r²SCAN": 28}, "Huang_Rhys_factor": {"HSE06": 72.0, "DD-r²SCAN": 84.0, "HISS": 81.0, "r²SCAN": 64.0}}], "electron_capture": {"reaction": "B_Si–P_Si(-1) + e⁻ → B_Si–P_Si(-2)", "centre": "repulsive", "energy_released_eV": {"HSE06": 1.45, "DD-r²SCAN": 2.28, "HISS": 1.78, "r²SCAN": 1.09}, "barrier_on_the_curves_eV": {"DD-r²SCAN": 0.01, "HISS": 0.07}, "Marcus's_barrier_eV": {"HSE06": 0.07, "DD-r²SCAN": 0.01, "HISS": 0.05, "r²SCAN": 0.12}, "absorbed_light_that_frees_the_carrier_eV": {"HSE06": 3.73, "DD-r²SCAN": 4.83, "HISS": 4.28, "r²SCAN": 3.2}, "doubts_on_the_cross_section": "A point charge overstates the repulsion of so heavy or weakly screened a carrier.", "direct_multiphonon_cross_section_at_300_K_cm²": {"HSE06": 5.4e-20, "DD-r²SCAN": 1.1e-18, "HISS": 1.5e-19, "r²SCAN": 5.4e-21}, "its_range_among_the_hybrids_in_decades": 1.3, "in_HSE06": {"coupling_eV_per_u½Å": 0.043, "coupling_taken_at": "B_Si–P_Si(-2)", "Sommerfeld_factor_at_300_K": 3.5e-05, "coefficient_at_300_K_cm³_per_s": 9.1e-13, "cross_section_cm²": {"150 K": 1e-21, "450 K": 4e-19}, "its_activation_energy_near_300_K_eV": 0.14}}, "hole_capture": {"reaction": "B_Si–P_Si(-2) + h⁺ → B_Si–P_Si(-1)", "centre": "attractive", "energy_released_eV": {"HSE06": 6.37, "DD-r²SCAN": 8.3, "HISS": 7.2, "r²SCAN": 5.52}, "barrier_rests_on_an_extended_curve_in": "HSE06, DD-r²SCAN and HISS", "barrier_on_the_curves_eV": {"HSE06": "over 2.5", "DD-r²SCAN": "over 2.5", "HISS": "over 2.5", "r²SCAN": "not found, as too few points count"}, "Marcus's_barrier_eV": {"HSE06": 1.85, "DD-r²SCAN": "over 2.5", "HISS": 2.2, "r²SCAN": 1.39}, "emitted_light_eV": {"HSE06": 4.1, "DD-r²SCAN": 5.75, "HISS": 4.7, "r²SCAN": 3.4}, "its_width_at_0_K_eV": {"HSE06": 0.67, "DD-r²SCAN": 0.68, "HISS": 0.68, "r²SCAN": 0.65}, "doubts_on_the_cross_section": "An attractive centre often captures much faster through its hydrogen-like states.", "direct_multiphonon_cross_section_at_300_K_cm²": {"HSE06": "under 1e-24", "DD-r²SCAN": "under 1e-24", "HISS": "under 1e-24"}, "in_HSE06": {"coupling_eV_per_u½Å": 0.005, "coupling_taken_at": "B_Si–P_Si(-1)", "Sommerfeld_factor_at_300_K": 130.0}}, "agreement_between_methods": {"the_level_lies": {"in the gap's upper half": "HSE06, DD-r²SCAN, HISS and r²SCAN"}, "the_lower_barrier_on_the_curves_is": {"the electron's": "HSE06, DD-r²SCAN and HISS"}, "the_electron's_capture_is": {"not inverted": "HSE06, DD-r²SCAN, HISS and r²SCAN"}, "the_hole's_capture_is": {"inverted": "HSE06, DD-r²SCAN, HISS and r²SCAN"}, "range_of_λ_among_the_hybrids_as_percent_of_its_mean": 11}, "atoms_in_HSE06": {"orbital_that_takes_the_carrier": "By Löwdin's projections at x = 0.4 and one k-point, which can make like atoms differ, it has 49% on P1 (mostly s), 20% on O7 (mostly p) and 15% on O4 (mostly p), and 1% on the half of the atoms that is furthest from the defect.", "bonds_and_near_distances_that_change_most_Å_from_-1_to_-2": ["O7–P1 1.758 → 2.443", "O5–P1 1.605 → 1.665", "Si1–O7 1.599 → 1.545", "P1–O6 1.609 → 1.662", "O8–Si1 1.624 → 1.663", "Si1–O9 1.627 → 1.662"], "columns": "atom | place at x = 0, in Å from the defect's middle | move to x = 1, in Å | moments at x = 0 and 1, in μB | Bader charges likewise", "nearest_atoms": ["P1 | 1.10 -0.06 -0.88 | -0.13 -0.02 0.17 | 0.48 0.00 | 3.04 2.36", "B1 | -1.10 0.06 0.88 | -0.06 0.07 0.09 | 0.01 0.00 | 2.46 2.45", "O1 | -1.49 -1.25 1.38 | -0.06 0.04 0.03 | 0.00 0.00 | -1.65 -1.66", "O2 | -1.21 1.07 1.93 | -0.14 0.06 0.09 | 0.01 0.00 | -1.64 -1.64", "O3 | -1.93 0.42 -0.28 | -0.03 0.05 0.05 | 0.00 0.00 | -1.65 -1.65", "O4 | 0.34 0.05 0.52 | -0.07 0.14 0.18 | 0.18 0.00 | -1.54 -1.61", "O5 | 0.78 1.36 -1.55 | -0.04 0.05 0.13 | 0.03 0.00 | -1.63 -1.62", "O6 | 2.59 0.23 -0.34 | -0.06 0.05 0.10 | 0.02 0.00 | -1.63 -1.63", "O7 | 1.67 -0.75 -2.40 | 0.18 0.14 -0.54 | 0.18 0.00 | -1.56 -1.58", "Si1 | 2.49 -2.04 -2.88 | 0.06 0.05 -0.14 | 0.02 0.00 | 3.33 3.30", "O8 | 3.35 -2.69 -1.67 | -0.03 0.07 -0.03 | 0.00 0.00 | -1.68 -1.68", "O9 | 3.51 -1.55 -4.05 | 0.24 -0.21 -0.10 | 0.01 0.00 | -1.67 -1.68"]}, "curves_in_HSE06": {"columns": "x | Q in u½Å | the cell's energy in eV above its own minimum, of B_Si–P_Si(-1) | of B_Si–P_Si(-2). Brackets mark a point that the curve leaves out, as one charge's electrons are changing their state there or before it, and a dash one that wasn't obtained.", "points": ["-0.67 | -2.73 | 2.607 | (5.299)", "-0.52 | -2.11 | 1.432 | (4.267)", "-0.36 | -1.49 | 0.638 | (3.471)", "-0.22 | -0.90 | 0.207 | (2.827)", "0.00 | 0.00 | 0.000 | 1.933", "0.20 | 0.82 | 0.124 | 1.210", "0.40 | 1.64 | 0.435 | 0.649", "0.60 | 2.46 | 0.865 | 0.274", "0.80 | 3.27 | 1.375 | 0.065", "1.00 | 4.09 | 1.943 | 0.000", "1.29 | 5.28 | 2.854 | 0.126", "1.64 | 6.70 | 4.086 | 0.603", "1.97 | 8.04 | 5.453 | 1.435", "2.27 | 9.29 | (6.950) | 2.655"]}, "host_crystal": {"primitive_cell_Å": ["4.9192 0.0000 0.0000", "-2.4596 4.2602 0.0000", "0.0000 0.0000 5.4160"], "supercell_matrix": [[-2, 1, 0], [-2, -3, 0], [2, 1, 2]], "nearest_image_Å": 13, "means_over_directions_in_r²SCAN": {"optical_permittivity": 2.4, "static_permittivity": 4.5, "mean_longitudinal_optical_phonon_meV": 124}, "masses_of_one_band_and_valley_in_HSE06": {"electron": {"density_of_states": 0.49, "harmonic_mean": 0.49}, "hole": {"density_of_states": 4.2, "harmonic_mean": 3.0}}}, "notes_on_the_results": {"notes_with_values_in_HSE06_unless_they_name_another_method": ["B_Si–P_Si(-1) is never the lowest charge (a negative U), by at least 0.73 eV: 0 and -2 are equal at 6.81 eV from the valence band's edge.", "This B_Si–P_Si(-2) lies 0.28 eV above the lowest that was found at that charge, and so is metastable. The level between the two charges' lowest states is at 6.09 eV from the valence band's edge.", "In the search for starts this pair at -2 lay above its separated parts at every Fermi level, so there it isn't bound, and would last only while they can't move.", "In DD-r²SCAN an atom moves by over 0.6 Å, so one straight vibration describes the change only roughly.", "A level that involves a strongly relaxed state can depend on the cell. "]}, "run_times": ["HSE06 relaxation and search for lower electronic states in our DFT code, 4 runs (144 atoms): 18 to 34 s each on one H100.", "HSE06 in our DFT code: both charges' relaxations, the points of both curves, and the searches for lower electronic states (144 atoms): 144 s on one H100.", "HSE06 relaxation of the perfect supercell, and band edges in the primitive cell, in our DFT code (144 atoms): 15 s on one H200.", "HSE06 electron–phonon couplings with the band edges in our DFT code (144 atoms): 105 s on one H100.", "DD-r²SCAN in our DFT code: both charges' relaxations, the points of both curves, and the searches for lower electronic states (144 atoms): 214 s on one H100.", "DD-r²SCAN relaxation of the perfect supercell, and band edges in the primitive cell, in our DFT code (144 atoms): 14 s on one H200.", "HISS in our DFT code: both charges' relaxations, the points of both curves, and the searches for lower electronic states (144 atoms): 192 s on one H100.", "HISS relaxation of the perfect supercell, and band edges in the primitive cell, in our DFT code (144 atoms): 24 s on one H200.", "r²SCAN in our DFT code: both charges' relaxations, the points of both curves, and the searches for lower electronic states (144 atoms): 707 s on 32 vCPUs (AMD EPYC 9755).", "r²SCAN relaxation of the perfect supercell, and band edges in the primitive cell, in our DFT code (144 atoms): 10 s on 32 vCPUs (AMD EPYC)."]}